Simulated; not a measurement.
{"formula": "BaPd4Pt", "space_group": "Cmmm", "property": "optical response and colour of a metal", "method": {"name": "r²SCAN", "program": "dft", "known_error": "In our tests on 21 metals, its reflectance near 633 nm missed the measured one by 4 percentage points in the median, but by 19 to 28 in copper, TiN and AuAl₂, and in an earlier test by 38 in VN."}, "notes": ["The spectrum is that of independent particles, without local fields or spin–orbit coupling. The free electrons' damping isn't calculated, but taken as 0.1 eV. The transitions between bands are smeared by 0.1 eV, and their lifetimes, which would smooth peaks and dips, are left out.", "A reflectance is a flat surface's at normal incidence, and the colour is that of its mirror reflection in daylight. They and ε are means over polarisations. The film is free-standing and has that mean ε, and the sunlight is AM1.5G. The sphere is far smaller than the wavelength, and a value for a range is a mean over photon energy.", "The lowest plasmon is taken as the first energy at which ε₁ rises through zero with an ε₂ under 2, or under 5 if that zero is sharp. The strongest peak of energy loss can lie far higher."], "structure": {"cell": {"a": 5.573, "b": 9.49, "c": 4.374}, "sites": [["Ba", "2a", 0, 0, 0], ["Pd", "4f", 0.25, 0.25, 0.5], ["Pd", "4i", 0, 0.3363, 0], ["Pt", "2c", 0.5, 0, 0.5]], "relaxed_in": "r²SCAN", "starting_structure": "a guess, made by putting other elements into another crystal's structure, and relaxing or resizing it with learned potentials"}, "values": {"unscreened_plasma_energy_of_free_electrons_eV": 4.41, "least_unscreened_plasma_energy_over_polarisations_eV": 3.59, "polarisation_of_plasmon_and_onset": "along c", "lowest_plasmon_eV": 7.22, "interband_onset_eV": null, "reflectance_percent": {"450 nm": 56, "550 nm": 56, "633 nm": 60, "650 nm": 60}, "permittivity_at_633_nm": {"ε1": -6.1, "ε2": 19}, "interband_ε2": {"0.5 eV": 48, "0.75 eV": 33, "1 eV": 29, "1.25 eV": 30, "1.5 eV": 28, "2 eV": 18, "3 eV": 11, "5 eV": 5.6}, "plasmonic_quality_−ε1/ε2_at_633_nm": 0.32, "colour_CIELAB": {"L*": 80, "a*": 1, "b*": 1, "C*": 1}, "sunlight_absorbed_by_an_opaque_piece_percent": 39, "daylight_through_a_10_nm_film_percent": 25, "width_of_hyperbolic_range_eV": 0.0, "absorption_of_a_small_sphere_in_water_um2_per_um3": {"400 to 700 nm": 17, "700 to 1350 nm": 5.0}, "mean_interband_ε2_from_800_to_2500_nm": 32}, "ground_state": {"method": "r²SCAN", "program": "dft", "energy_above_hull_meV_per_atom": 0, "magnetic_order": "none"}, "notes_on_the_results": {"notes": ["The free electrons' plasma energy is 4.41 eV (3.6 along a, 4.5 along b and 5.0 along c). The plasmon is given for light polarised along c, where the crystal conducts best. That polarisation's ε₁ first rises through zero at 1.04 eV, but with an ε₂ of 27 that is too damped to count as a plasmon. The lowest zero that is sharp, or has little loss, is the plasmon at 7.22 eV. By axis, the lowest plasmons are: none under 8 eV (a zero at 1.05 eV is too damped) along a, none under 8 eV along b and 7.22 eV (a zero at 1.04 eV is too damped) along c.", "For light polarised along c, the ε₂ of the transitions between bands is already over 1 at 0.3 eV, the lowest energy that is looked at, so no onset is given. A clear window, in which it stays under 1 just above the plasmon, is looked for only where the plasmon lies under 5 eV.", "At 633 nm, by axis, ε is −1.5 + 17i along a, −7.7 + 16i along b and −9.2 + 24i along c. Depending on the polarisation, it reflects 53% along a, 61% along b and 65% along c, a contrast of 12 points.", "The absorption of a small sphere of it in water has no strong, clear peak between 0.5 and 5 eV, but rises to 77 μm² per μm³ by 5 eV. The sphere's plasmon needs ε₁ near −3.5 and a small ε₂.", "From 7.06 eV to 8 eV, the highest that is looked at, ε₁ is negative for one polarisation and positive for another, and that is the widest of several such stretches. But to count as hyperbolic it has to be larger in size than ε₂ in both, and no such range is 0.05 eV wide. Within that stretch it comes nearest at 7.68 eV, where ε is −0.17 + 3.3i along a, −0.44 + 2.7i along b and 0.41 + 1.8i along c."]}, "run_times": {"this_property": ["r²SCAN single point with independent-particle optics (6 atoms, 480 k-points, 120-point k-mesh for the optics, 115 bands, k·p interpolation between the k-points): 80 s on 4 vCPUs (AMD EPYC)."]}}